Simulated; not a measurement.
{"formula": "Ba2NiGa7", "space_group": "P-4m2", "property": "plasma frequency and Fermi velocity", "method": {"name": "r²SCAN", "program": "The DFT code and BoltzTraP2 26.3.1", "known_error": "In our tests on 28 metals, its plasma frequencies missed the measured ones by 13% in the median and were mostly too high, most of all in the magnets Fe and FeSn, at 1.7 and 2.6 times the measured."}, "notes": ["BoltzTraP2 interpolated the bands from 11265 irreducible k-points. The sums over the Fermi surface are at 300 K, without spin–orbit coupling. The plasma frequency is Drude's, unscreened. All electrons are taken to have one mean free path λ, which isn't calculated. Correlations that make electrons heavier are left out."], "structure": {"cell": {"a": 4.471, "c": 10.762}, "sites": [["Ba", "2g", 0, 0.5, 0.2465], ["Ni", "1a", 0, 0, 0], ["Ga", "1b", 0.5, 0.5, 0], ["Ga", "1c", 0.5, 0.5, 0.5], ["Ga", "1d", 0, 0, 0.5], ["Ga", "2g", 0, 0.5, 0.6328], ["Ga", "2g", 0, 0.5, 0.8862]], "relaxed_in": "r²SCAN", "starting_structure": "a calculated one from the Alexandria database"}, "values": {"plasma_frequency_eV": 3.99, "rms_fermi_velocity_1e5_m_per_s": 5.0, "resistivity_times_mean_free_path_1e-16_ohm_m2": 17.8, "lowest_plasma_frequency_eV": 3.1, "highest_plasma_frequency_eV": 4.37, "resistivity_times_mean_free_path_along_best_axis_1e-16_ohm_m2": 14.8, "resistivity_times_mean_free_path_along_worst_axis_1e-16_ohm_m2": 30.4}, "ground_state": {"method": "r²SCAN", "program": "dft", "energy_above_hull_meV_per_atom": 84, "magnetic_order": "none"}, "notes_on_the_results": {"notes": ["The plasma frequency is 4.37 eV in the ab plane and 3.10 along c, with a root mean square of 3.99. On their own k-mesh, these sums have 0.53 states per eV and atom at the Fermi level.", "The resistivity times λ is 14.8 × 10⁻¹⁶ Ω m² in the ab plane and 30.4 along c, with a harmonic mean of 17.8."]}, "run_times": {"this_property": ["r²SCAN single point with band energies (10 atoms, 200 k-points, bands at 50 k-points): 27 s on 4 vCPUs (AMD EPYC).", "r²SCAN single point with band energies, 17 runs (10 atoms, 200 k-points): from 13 s (bands at 105 k-points) to 97 s (bands at 2,253 k-points) on 16 vCPUs (AMD EPYC), summing to 16 min.", "BoltzTraP2, band interpolation and Boltzmann transport, 5 runs (10 atoms, 5 bands): from 3 s (50 irreducible k-points) to 19 s (1,560 irreducible k-points) on 4 vCPUs (AMD EPYC), summing to 38 s.", "BoltzTraP2, band interpolation and Boltzmann transport, 2 runs (10 atoms, 5 bands): 79 s (4,185 irreducible k-points) and 10 min (11,265 irreducible k-points) on 32 vCPUs.", "Together these used 10 vCPU-hours."]}}